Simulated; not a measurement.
{"step": "Ir(acac)* → Ir* + acac*", "abbreviations": {"acac": "acetylacetonate, C5H7O2"}, "face": "Ir(111)", "about": "Part of a network of reactions for the thermal atomic layer deposition of Ir on itself. The slab was cut from the crystal at rev-vdW-DF2's lattice (a = 3.859 Å), and is 11.1 Å thick, with its lowest 67% of atoms held. In rev-vdW-DF2's tests of this slab with Cl, CO and an adatom, a finer k-mesh than the energies' moved an energy of adsorption by up to 0.02 eV (1.0%), a wider cell (where the site was the same) by 0.05 eV (2.3%), and more held layers by 0.06 eV (2.9%), where the percentages are of those energies' mean size.", "method": "Plane-wave PAW DFT in our DFT code. rev-vdW-DF2 made the structures and vibrations, from starts that learned potentials proposed, and r²SCAN+rVV10, optB88-vdW and RPBE are single points on those structures. optB88-vdW is close kin to rev-vdW-DF2, so their agreement shows little, and RPBE has no dispersion, so it binds large fragments too weakly. A star marks what is adsorbed. Each fragment is alone in its cell on a clean face, where a film that grows is crowded and rough. Energies are electronic, with no zero-point energy unless they say so. The slab is Ir96, with its lowest 64 atoms held, in a cell of 1.03 nm² by 30 Å, with a dipole correction. Its k-mesh is 2×2 shifted for structures and 3×3 shifted for energies, which are extrapolated from a Gaussian smearing of 0.2 eV. Each energy had a search for lower electronic states. rev-vdW-DF2's also tested for a magnet, and the other methods have spin only where it found one. Wavenumbers are with the slab held still, so by the reduced mass the stretch of a bond to one of its atoms is too low, by up to about half where that atom is much the lighter. Reactants and products are each at their lowest found, and apart, from runs that aren't among those timed here. Atoms count as bonded within 1.22 times the sum of their covalent radii plus 0.1 Å, and hollows of different stacking aren't told apart.", "search": "The learned potential PET-MAD began 32 scans, and refined the lowest, which it also tried at 24 other places. DFT tried 2 of the lowest paths, and a lower one may exist. Moves between sites and conformers are taken to be faster than the step. One calculator jumped between all these structures, which is the likely cause of any warning on its trajectory's energy.", "known_errors": ["Against 15 barriers of small molecules on Ru, Rh, Ir and NiAl, derived from measurements (three are those of functionals that match molecular beams, one of them RPBE), the mean absolute error was 0.41 eV (46% of the mean size) in rev-vdW-DF2, 0.50 (55%) in r²SCAN+rVV10, 0.35 (39%) in optB88-vdW and 0.16 (18%) in RPBE. On average rev-vdW-DF2 put the 7 from the gas 0.56 eV (77%) too low, the 5 splittings on the surface 0.29 eV (31%) too low and the 3 recombinations 0.28 eV (22%) too high. In rev-vdW-DF2, 29 differences between them of over 0.2 eV (0.87 on average) were 58% off, and 86% had the right sign. So rev-vdW-DF2 missed our pass mark (0.2 eV and 25%, with differences under 50% off and 85% right in sign). RPBE met it. Trends between faces are barely tested. No measured case had a halogen, a precursor or a large ligand, or was on Mo or a silicide.", "In all 26 whole reactions that were checked against tabulated enthalpies (of metal halides, carbonyls and RuO₄), all four methods put the way from the gaseous precursor to the film too far uphill, by a mean 1.6 to 1.9 eV a molecule (47% to 57% of the mean size). Their spread doesn't show this error, and how it's shared among the steps is unknown.", "A random 162 steps were searched again on PET-MAD alone, about three times as hard and from another seed. In rev-vdW-DF2 its top was over 0.1 eV lower (about 14% of a typical barrier) in 24, and that much higher in 11. Only 10 of the lower ones were converged saddles that lead to the products, and those were at most 0.5 eV lower.", "As a test of the program alone, VASP made r²SCAN+rVV10 single points on the same structures for 1099 steps of smaller fragments without spin. Its barriers differed from our DFT code's by a mean 0.004 eV (0.6% of their mean size), and by at most 0.03."], "outcome": "The top is a saddle that was converged on DFT's forces, with a negative curvature along its mode. DFT relaxations from its two sides gave the structures before and after it. Those could stop at 0.05 eV/Å, so either may be a shelf and no true minimum.", "top_above_the_reactants_eV": {"rev-vdW-DF2": 1.24, "r²SCAN+rVV10": 1.3, "optB88-vdW": 1.15, "RPBE": 1.36, "range": "0.21 eV, 17% of their mean size (0.15 eV without RPBE)"}, "reaction_energy_eV": {"rev-vdW-DF2": 0.53, "r²SCAN+rVV10": 0.57, "optB88-vdW": 0.53, "RPBE": 0.72, "range": "0.19 eV, 32% of their mean size (0.04 eV without RPBE)", "signs": "agree"}, "rates": {"about": "By transition-state theory, at kT/h over the highest in free energy of the top and the two sides, with no tunnelling, diffusion or count of equivalent paths. Where two fragments meet, a constant is per site, and is to be multiplied by both coverages. The adsorbate's atoms vibrate harmonically on a rigid slab, with imaginary modes and those under 50 cm⁻¹ raised to that, which understates the entropy of what is loosely bound.", "°C": [200, 300, 400], "forward": {"rev-vdW-DF2_zero_point_change_to_the_top_eV": -0.03, "rev-vdW-DF2_prefactor_over_the_top_at_300_°C_per_s": "3.1e+13", "log10_rate_constant_per_s": {"rev-vdW-DF2": [0.5, 2.8, 4.5], "r²SCAN+rVV10": [-0.1, 2.3, 4.0], "optB88-vdW": [1.5, 3.7, 5.2], "RPBE": [-0.7, 1.8, 3.6], "range": [2.2, 1.9, 1.6], "range_without_RPBE": [1.6, 1.4, 1.2]}}, "backward": {"rev-vdW-DF2_zero_point_change_to_the_top_eV": -0.03, "rev-vdW-DF2_prefactor_over_the_top_at_300_°C_per_s": "5.0e+13", "log10_rate_constant_per_s": {"rev-vdW-DF2": [6.3, 7.7, 8.6], "r²SCAN+rVV10": [6.2, 7.6, 8.5], "optB88-vdW": [7.4, 8.6, 9.4], "RPBE": [7.2, 8.4, 9.2], "range": [1.2, 1.0, 0.9], "range_without_RPBE": [1.2, 1.0, 0.9]}}}, "in_rev-vdW-DF2": {"apart": {"Ir(acac)*": "Ir to 3 Ir; C to 1 Ir; O to 1 Ir", "Ir*": "Ir to 3 Ir", "acac*": "O to 1 Ir (×2); C to 1 Ir (×2)"}, "along_the_path": {"before": {"eV_against_the_top_on_the_structures_mesh": -0.93, "parting_Ir1–O7_Å": 1.9, "bonded": "Ir to 3 Ir; C to 1 Ir (×2); O to 1 Ir"}, "top": {"eV_against_the_top_on_the_structures_mesh": 0.0, "parting_Ir1–O7_Å": 2.53, "bonded": "Ir to 3 Ir; C to 1 Ir; O to 1 Ir"}, "after": {"eV_against_the_top_on_the_structures_mesh": -0.36, "parting_Ir1–O7_Å": 3.43, "bonded": "Ir to 3 Ir; O to 1 Ir (×2); C to 1 Ir"}}, "at_the_top": {"bonds_to_the_slab_Å": {"Ir1–Ir(s)": [2.42, 2.44, 2.54], "C8–Ir(s)": [2.22], "O15–Ir(s)": [2.15]}, "own_bonds_Å": {"C2–C6": 1.51, "C6–O7": 1.26, "C6–C8": 1.52, "C8–C10": 1.47, "C10–C11": 1.5, "C10–O15": 1.26}, "bader_charge_e": -0.32, "bader_charges_e": {"Ir1": 0.05, "C2": -0.0, "C6": 0.84, "O7": -1.11, "C8": -0.12, "C10": 0.83, "C11": 0.01, "O15": -1.06}, "work_function_eV": {"clean": 5.75, "with_it": 4.34}, "d_band_centre_of_the_bonded_atoms_when_clean_eV": -2.13, "largest_move_of_a_slab_atom_Å": 0.17, "wavenumbers_cm-1": "75i 59 66 82 90 99 112 127 139 164 202 224 248 258 352 410 464 519 583 631 768 878 929 956 971 987 994 1111 1178 1299 1328 1335 1391 1396 1404 1413 1471 1506 2910 2934 2974 2990 2993 3025 3054", "structure_Å": "Ir1 0.00 0.00 1.87; C2 -4.09 0.94 3.12; H3 -3.83 -0.11 2.92; H4 -5.08 1.17 2.70; H5 -4.14 1.08 4.22; C6 -3.01 1.86 2.61; O7 -1.80 1.54 2.75; C8 -3.45 3.29 2.29; H9 -4.41 3.48 2.78; C10 -2.43 4.27 2.65; C11 -2.71 5.30 3.69; H12 -3.63 5.85 3.42; H13 -1.88 6.00 3.78; H14 -2.91 4.81 4.66; O15 -1.27 4.23 2.14; Ir(s) -1.28 -1.02 0.05; Ir(s) 1.60 -0.96 0.14; Ir(s) 0.23 1.54 0.02; Ir(s) -3.89 3.75 0.17; Ir(s) -1.14 3.83 0.04"}}, "run_times": ["a search for a fragment's poses with the learned potential PET-MAD (111 atoms): 475 s on 16 vCPUs (AMD EPYC).", "a search for a step's saddles with the learned potential PET-MAD (111 atoms): 1,747 s on 16 vCPUs (AMD EPYC).", "rev-vdW-DF2 search for a saddle and its ends in our DFT code, with the learned potential PET-MAD choosing the steps (111 atoms): 907 s on 16 vCPUs (AMD EPYC).", "rev-vdW-DF2 relaxation of a slab in our DFT code (96 atoms): 58 s on 16 vCPUs (AMD EPYC).", "rev-vdW-DF2 single point on a slab in our DFT code, with a search for lower electronic states, 3 runs (96 to 111 atoms): 37 to 548 s each on 16 vCPUs (AMD EPYC).", "r²SCAN+rVV10 single point on a slab in our DFT code, with a search for lower electronic states, 2 runs (96 to 111 atoms): 276 to 405 s each on 16 vCPUs (AMD EPYC, Intel Xeon).", "optB88-vdW single point on a slab in our DFT code, with a search for lower electronic states, 2 runs (96 to 111 atoms): 70 to 99 s each on 16 vCPUs (AMD EPYC).", "RPBE single point on a slab in our DFT code, with a search for lower electronic states, 2 runs (96 to 111 atoms): 52 to 57 s each on 16 vCPUs (AMD EPYC).", "rev-vdW-DF2 force constants of an adsorbate by finite differences in our DFT code, 3 runs (111 atoms): 678 to 933 s each on 16 vCPUs (AMD EPYC)."]}